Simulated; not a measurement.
{"material": "amorphous Ta₀.₆Ti₀.₄O₂.₃ on Si", "family": "amorphous insulators on silicon, germanium and other cubic channels", "design": {"channel": "Si", "host": "Ta", "guest": "Ti", "share": 0.4, "nitrogen": 0}, "what": "one periodic stack of amorphous Ta₀.₆Ti₀.₄O₂.₃ and Si(001), with two interfaces", "formula": "Ta20Ti13O92Si88", "method": "A stack is periodic, with two abrupt interfaces on Si(001), and has no native oxide, interlayer, hydrogen or fixed charge. The insulator has just enough extra anions to take the electrons of the faces' cut bonds. The insulator was melted and quenched between the faces by the learned potential PET-MAD, with every mass set to 25 u, under restraints that keep the channel whole, its back bonds free of anions, the anions apart and the film unpolarised. Then r²SCAN relaxed it for up to about eight steps at one k-point, with the channel's inner planes held, and lined up the two sides by the potentials at their atoms. The insulator's edges are medians over 6 cells of the glass alone, which PET-MAD quenched and r²SCAN relaxed. They are from PBE0 with 1/ε∞ of exact exchange, in one snapshot of PET-MAD's zero-point and 300 K vibrations. The channel's edges are HSE06's at r²SCAN's lattice, with the valence edge raised as spin–orbit coupling raises r²SCAN's. The code is our DFT code, but for the channel's lattice and spin–orbit shift and the glass's ε∞, which are VASP's.", "check_against_measurements": {"summary": "This method failed its check, against internal photoemission from one group on 12 channels and photoemission from seven groups on silicon. Between channels, a change in the insulator's conduction edge over the channel's valence edge was 0.68 eV off (root mean square), where 0.5 was allowed and predicting no change gives 0.70. A change of insulator was 0.69 eV off for electrons, against 0.64, and 0.87 for holes, against 0.92. Without silica, both were about twice as far off as predicting no change. Against internal photoemission, the conduction edges of insulators other than silica lay 0.5 eV too low on silicon, on average, and 0.5 eV too high on germanium. Barriers for holes were 0.7 eV too high on average, and Al₂O₃'s and HfO₂'s on silicon 0.9 to 2.3 eV too high. Nine of the alloy channels weren't compared, SiGe among them. The channel's gap, which the barrier for electrons subtracts, is unchecked, as are the density, the permittivity and the bonds.", "properties": {}}, "caveats": ["The potential feels no long-range field, and it sets where the ions near the interface end up, and so the interface's dipole. Melting eight pairs again in r²SCAN moved their mean barriers by up to 0.7 eV, and the standard errors leave that out.", "A stack has a gap if r²SCAN gives it over 0.3 eV at its one k-point. The others are averaged in, and the mean is unsound if they are the majority.", "By our own rule, a cell is partly crystallised if its cations' strongest Bragg peak is over half a perfect crystal's. Glassy ones have 0.15 to 0.4 of it, and some lie between.", "The hybrid's gaps of these glasses can miss those of real films by about 2 eV either way. Silica's is 9.9 eV against a measured 8.9 (Afanas'ev and Stesmans, 2000)."], "against_photoemission": "This very pair wasn't compared. In the check's Ta₂O₅ on Si, the barrier for holes is 0.53 eV above one group's measured value. This design may miss by another amount.", "this_stack": {"electron_barrier_ev": 0.698, "hole_barrier_ev": 3.486, "r2scan_gap_at_one_k_point_ev": 0.834}, "mean_of_all_stacks": {"electron_barrier_ev": 0.389, "hole_barrier_ev": 3.796, "percent_with_a_gap": 50.0}, "partly_crystallised": false, "strongest_bragg_peak_of_the_cations": 0.253, "mean_atom_of_the_channel_faces": {"bonds_to_insulator_anions": 2.0, "bonds_to_insulator_cations": 0.0, "bonds_along_the_face": 0.0, "share_with_under_four_bonds": 0.0}, "largest_force_left_ev_angstrom": 0.052, "quench_ps": 13.8, "structure_from_learned_potential": {"lattice_angstrom": [[10.88, 0.0, 0.0], [0.0, 10.88, 0.0], [0.0, 0.0, 30.973]], "sites_fractional": [["Si", 0.9647, 0.9768, 0.4405], ["Si", 0.2652, 0.279, 0.4476], ["Si", 0.9647, 0.4658, 0.4385], ["Si", 0.2683, 0.7669, 0.4358], ["Si", 0.4751, 0.9688, 0.4375], ["Si", 0.7647, 0.2535, 0.4398], ["Si", 0.4812, 0.4766, 0.4344], ["Si", 0.7713, 0.7538, 0.445], ["Si", 0.121, 0.3684, 0.3979], ["Si", 0.3663, 0.1252, 0.4005], ["Si", 0.1181, 0.876, 0.3973], ["Si", 0.3732, 0.6221, 0.3931], ["Si", 0.6254, 0.365, 0.3949], ["Si", 0.8692, 0.1176, 0.3937], ["Si", 0.6266, 0.863, 0.3979], ["Si", 0.87, 0.6183, 0.396], ["Si", 0.9993, 0.245, 0.352], ["Si", 0.2456, 0.0015, 0.3533], ["Si", 0.9979, 0.7462, 0.3526], ["Si", 0.2432, 0.4959, 0.3519], ["Si", 0.4949, 0.2429, 0.3527], ["Si", 0.743, 0.9939, 0.3515], ["Si", 0.5009, 0.7472, 0.3511], ["Si", 0.7453, 0.497, 0.3513], ["Si", 0.125, 0.125, 0.3074], ["Si", 0.375, 0.375, 0.3074], ["Si", 0.125, 0.625, 0.3074], ["Si", 0.375, 0.875, 0.3074], ["Si", 0.625, 0.125, 0.3074], ["Si", 0.875, 0.375, 0.3074], ["Si", 0.625, 0.625, 0.3074], ["Si", 0.875, 0.875, 0.3074], ["Si", 0.0, 0.0, 0.2634], ["Si", 0.25, 0.25, 0.2634], ["Si", 0.0, 0.5, 0.2634], ["Si", 0.25, 0.75, 0.2634], ["Si", 0.5, 0.0, 0.2634], ["Si", 0.75, 0.25, 0.2634], ["Si", 0.5, 0.5, 0.2634], ["Si", 0.75, 0.75, 0.2634], ["Si", 0.125, 0.375, 0.2195], ["Si", 0.375, 0.125, 0.2195], ["Si", 0.125, 0.875, 0.2195], ["Si", 0.375, 0.625, 0.2195], ["Si", 0.625, 0.375, 0.2195], ["Si", 0.875, 0.125, 0.2195], ["Si", 0.625, 0.875, 0.2195], ["Si", 0.875, 0.625, 0.2195], ["Si", 0.0, 0.25, 0.1756], ["Si", 0.25, 0.0, 0.1756], ["Si", 0.0, 0.75, 0.1756], ["Si", 0.25, 0.5, 0.1756], ["Si", 0.5, 0.25, 0.1756], ["Si", 0.75, 0.0, 0.1756], ["Si", 0.5, 0.75, 0.1756], ["Si", 0.75, 0.5, 0.1756], ["Si", 0.125, 0.125, 0.1317], ["Si", 0.375, 0.375, 0.1317], ["Si", 0.125, 0.625, 0.1317], ["Si", 0.375, 0.875, 0.1317], ["Si", 0.625, 0.125, 0.1317], ["Si", 0.875, 0.375, 0.1317], ["Si", 0.625, 0.625, 0.1317], ["Si", 0.875, 0.875, 0.1317], ["Si", 0.9947, 0.0051, 0.0873], ["Si", 0.2524, 0.2469, 0.0845], ["Si", 0.9988, 0.4967, 0.0885], ["Si", 0.246, 0.7582, 0.0891], ["Si", 0.4943, 0.0, 0.0846], ["Si", 0.7505, 0.2526, 0.0888], ["Si", 0.4988, 0.4981, 0.0896], ["Si", 0.749, 0.749, 0.0872], ["Si", 0.1222, 0.3765, 0.0432], ["Si", 0.3689, 0.1187, 0.0348], ["Si", 0.1146, 0.8747, 0.044], ["Si", 0.3751, 0.6306, 0.05], ["Si", 0.6203, 0.3707, 0.046], ["Si", 0.8769, 0.1389, 0.0427], ["Si", 0.618, 0.8668, 0.0424], ["Si", 0.8697, 0.6142, 0.0448], ["Si", 0.0163, 0.2483, 0.9932], ["Si", 0.1993, 0.0156, 0.9943], ["Si", 0.0181, 0.7161, 0.0048], ["Si", 0.2371, 0.5257, 0.0076], ["Si", 0.5314, 0.2272, 0.9976], ["Si", 0.736, 0.0148, 0.0075], ["Si", 0.5082, 0.7171, 0.999], ["Si", 0.7207, 0.5126, 0.0012], ["O", 0.9535, 0.7449, 0.9585], ["O", 0.3705, 0.8677, 0.4509], ["O", 0.1175, 0.1391, 0.9929], ["O", 0.4299, 0.7212, 0.9525], ["O", 0.2844, 0.4457, 0.8848], ["Ti", 0.1611, 0.1238, 0.7019], ["O", 0.3807, 0.6713, 0.8764], ["Ta", 0.6605, 0.3604, 0.9105], ["O", 0.5751, 0.1976, 0.5552], ["O", 0.9225, 0.3803, 0.637], ["Ta", 0.5029, 0.3065, 0.5975], ["O", 0.9931, 0.7585, 0.8084], ["O", 0.7564, 0.4451, 0.9562], ["O", 0.7665, 0.5614, 0.6165], ["Ta", 0.0384, 0.086, 0.8125], ["Ta", 0.7673, 0.9441, 0.7429], ["Ti", 0.0712, 0.3416, 0.7616], ["O", 0.9026, 0.9946, 0.7888], ["O", 0.0443, 0.0077, 0.6979], ["Ta", 0.862, 0.8489, 0.8359], ["O", 0.9956, 0.2913, 0.9432], ["O", 0.9082, 0.8127, 0.6299], ["O", 0.9722, 0.6099, 0.6657], ["O", 0.849, 0.7195, 0.8765], ["O", 0.023, 0.514, 0.9051], ["O", 0.3771, 0.3786, 0.4486], ["Ta", 0.4505, 0.8289, 0.898], ["O", 0.4259, 0.6753, 0.6296], ["Ta", 0.1975, 0.3331, 0.5593], ["O", 0.5302, 0.08, 0.8824], ["Ti", 0.124, 0.6115, 0.5146], ["O", 0.3212, 0.9274, 0.8826], ["O", 0.0583, 0.7011, 0.5578], ["O", 0.7326, 0.6139, 0.7075], ["Ta", 0.8062, 0.6753, 0.6564], ["O", 0.5387, 0.4488, 0.5619], ["O", 0.5831, 0.3193, 0.8567], ["O", 0.7159, 0.1793, 0.4815], ["O", 0.4498, 0.0482, 0.7936], ["O", 0.7276, 0.6838, 0.4887], ["O", 0.8016, 0.0033, 0.5358], ["O", 0.5417, 0.5288, 0.4786], ["O", 0.0622, 0.2274, 0.5555], ["O", 0.8668, 0.3589, 0.4536], ["O", 0.0331, 0.9821, 0.573], ["O", 0.7417, 0.837, 0.7918], ["O", 0.1618, 0.9497, 0.8152], ["Ti", 0.4419, 0.9538, 0.7485], ["Ta", 0.28, 0.4033, 0.8241], ["O", 0.1257, 0.7579, 0.891], ["O", 0.5293, 0.8092, 0.8449], ["O", 0.5892, 0.6337, 0.7872], ["Ti", 0.1491, 0.9181, 0.8893], ["O", 0.6666, 0.1556, 0.8012], ["Ta", 0.5151, 0.1718, 0.8337], ["O", 0.4145, 0.5049, 0.8122], ["O", 0.8719, 0.8644, 0.4556], ["O", 0.8369, 0.2232, 0.5678], ["O", 0.6917, 0.381, 0.7529], ["O", 0.0121, 0.5307, 0.4827], ["O", 0.6648, 0.3299, 0.6255], ["O", 0.5348, 0.295, 0.951], ["Ta", 0.6351, 0.5656, 0.5276], ["Ti", 0.0334, 0.8441, 0.6872], ["O", 0.7306, 0.1954, 0.9162], ["O", 0.8568, 0.8393, 0.708], ["Ti", 0.0409, 0.8261, 0.5957], ["O", 0.3313, 0.0386, 0.711], ["O", 0.8275, 0.3742, 0.8747], ["O", 0.9286, 0.2428, 0.7872], ["O", 0.7955, 0.974, 0.961], ["Ta", 0.0584, 0.4512, 0.6689], ["O", 0.5672, 0.6977, 0.5583], ["O", 0.2279, 0.3974, 0.7648], ["O", 0.7546, 0.9629, 0.8682], ["O", 0.1757, 0.9603, 0.9461], ["O", 0.3247, 0.4817, 0.9686], ["O", 0.7835, 0.1129, 0.7255], ["O", 0.664, 0.7888, 0.6422], ["O", 0.6242, 0.1074, 0.9891], ["O", 0.5993, 0.9376, 0.7272], ["O", 0.2129, 0.7083, 0.4797], ["Ta", 0.4338, 0.6828, 0.8122], ["O", 0.4855, 0.1682, 0.6394], ["O", 0.2177, 0.1227, 0.6464], ["O", 0.5335, 0.0092, 0.4837], ["O", 0.1414, 0.8279, 0.6414], ["O", 0.1331, 0.6253, 0.9911], ["Ti", 0.7694, 0.2364, 0.7657], ["O", 0.1033, 0.2847, 0.6987], ["Ta", 0.5364, 0.8114, 0.6045], ["Ti", 0.986, 0.6739, 0.9069], ["O", 0.2189, 0.2665, 0.4962], ["O", 0.621, 0.621, 0.9906], ["O", 0.4087, 0.912, 0.6281], ["O", 0.9906, 0.9562, 0.8661], ["O", 0.2478, 0.6696, 0.8072], ["O", 0.2212, 0.4933, 0.536], ["O", 0.5685, 0.9032, 0.9343], ["O", 0.3427, 0.2591, 0.5746], ["Ta", 0.9506, 0.0988, 0.5412], ["O", 0.0913, 0.3948, 0.83], ["O", 0.1365, 0.1554, 0.7676], ["O", 0.0007, 0.0585, 0.4837], ["O", 0.3535, 0.249, 0.8293], ["O", 0.1477, 0.401, 0.6139], ["O", 0.4138, 0.4082, 0.6403], ["Ti", 0.3887, 0.5374, 0.917], ["O", 0.7758, 0.4681, 0.5411], ["O", 0.1223, 0.7873, 0.7314], ["O", 0.5464, 0.5007, 0.9092], ["O", 0.2108, 0.5449, 0.6803], ["O", 0.3956, 0.8033, 0.7672], ["O", 0.0461, 0.1851, 0.8621], ["Ta", 0.6415, 0.0662, 0.5264], ["Ti", 0.1468, 0.788, 0.7895], ["Ta", 0.6859, 0.0296, 0.916], ["O", 0.4787, 0.5455, 0.7147], ["Ta", 0.3771, 0.5521, 0.6664], ["O", 0.5833, 0.9441, 0.5677], ["Ti", 0.6279, 0.535, 0.7429], ["Ta", 0.9906, 0.3519, 0.8838], ["O", 0.9943, 0.4544, 0.73], ["Ti", 0.3706, 0.0598, 0.6506], ["Ta", 0.8006, 0.3749, 0.5946]]}, "structure_after_r2scan": {"lattice_angstrom": [[10.88, 0.0, 0.0], [0.0, 10.88, 0.0], [0.0, 0.0, 30.973]], "sites_fractional": [["Si", 0.9704, 0.9859, 0.4385], ["Si", 0.2735, 0.2856, 0.4456], ["Si", 0.9706, 0.475, 0.4373], ["Si", 0.2746, 0.7746, 0.4341], ["Si", 0.4802, 0.9748, 0.4357], ["Si", 0.7707, 0.2633, 0.4378], ["Si", 0.4843, 0.4853, 0.4319], ["Si", 0.7764, 0.765, 0.4427], ["Si", 0.1257, 0.374, 0.398], ["Si", 0.3706, 0.1302, 0.3999], ["Si", 0.1223, 0.8818, 0.3967], ["Si", 0.3743, 0.6277, 0.3917], ["Si", 0.6279, 0.3712, 0.3942], ["Si", 0.8718, 0.1239, 0.3926], ["Si", 0.6293, 0.8685, 0.3968], ["Si", 0.8732, 0.6249, 0.3954], ["Si", 0.0032, 0.2496, 0.3515], ["Si", 0.2496, 0.0051, 0.3526], ["Si", 0.0015, 0.7503, 0.3521], ["Si", 0.2458, 0.4989, 0.3511], ["Si", 0.4983, 0.2466, 0.3521], ["Si", 0.7464, 0.9974, 0.3508], ["Si", 0.504, 0.7505, 0.3503], ["Si", 0.749, 0.5008, 0.3509], ["Si", 0.125, 0.125, 0.3074], ["Si", 0.375, 0.375, 0.3074], ["Si", 0.125, 0.625, 0.3074], ["Si", 0.375, 0.875, 0.3074], ["Si", 0.625, 0.125, 0.3074], ["Si", 0.875, 0.375, 0.3074], ["Si", 0.625, 0.625, 0.3074], ["Si", 0.875, 0.875, 0.3074], ["Si", 0.0, 0.0, 0.2634], ["Si", 0.25, 0.25, 0.2634], ["Si", 0.0, 0.5, 0.2634], ["Si", 0.25, 0.75, 0.2634], ["Si", 0.5, 0.0, 0.2634], ["Si", 0.75, 0.25, 0.2634], ["Si", 0.5, 0.5, 0.2634], ["Si", 0.75, 0.75, 0.2634], ["Si", 0.125, 0.375, 0.2195], ["Si", 0.375, 0.125, 0.2195], ["Si", 0.125, 0.875, 0.2195], ["Si", 0.375, 0.625, 0.2195], ["Si", 0.625, 0.375, 0.2195], ["Si", 0.875, 0.125, 0.2195], ["Si", 0.625, 0.875, 0.2195], ["Si", 0.875, 0.625, 0.2195], ["Si", 0.0, 0.25, 0.1756], ["Si", 0.25, 0.0, 0.1756], ["Si", 0.0, 0.75, 0.1756], ["Si", 0.25, 0.5, 0.1756], ["Si", 0.5, 0.25, 0.1756], ["Si", 0.75, 0.0, 0.1756], ["Si", 0.5, 0.75, 0.1756], ["Si", 0.75, 0.5, 0.1756], ["Si", 0.125, 0.125, 0.1317], ["Si", 0.375, 0.375, 0.1317], ["Si", 0.125, 0.625, 0.1317], ["Si", 0.375, 0.875, 0.1317], ["Si", 0.625, 0.125, 0.1317], ["Si", 0.875, 0.375, 0.1317], ["Si", 0.625, 0.625, 0.1317], ["Si", 0.875, 0.875, 0.1317], ["Si", 0.9959, 0.0044, 0.088], ["Si", 0.2535, 0.2474, 0.0849], ["Si", 0.0017, 0.4949, 0.0878], ["Si", 0.2487, 0.7554, 0.0894], ["Si", 0.4981, 0.9986, 0.0852], ["Si", 0.752, 0.2528, 0.089], ["Si", 0.499, 0.4984, 0.0889], ["Si", 0.7504, 0.7474, 0.0875], ["Si", 0.1284, 0.3769, 0.0415], ["Si", 0.3761, 0.1218, 0.0366], ["Si", 0.1176, 0.8741, 0.0456], ["Si", 0.3789, 0.6336, 0.0481], ["Si", 0.6234, 0.3711, 0.0457], ["Si", 0.8815, 0.1408, 0.0433], ["Si", 0.6228, 0.8671, 0.0422], ["Si", 0.8735, 0.6159, 0.0448], ["Si", 0.0245, 0.2423, 0.9935], ["Si", 0.2121, 0.0155, 0.0], ["Si", 0.0225, 0.718, 0.0047], ["Si", 0.2424, 0.528, 0.0057], ["Si", 0.5396, 0.2243, 0.9977], ["Si", 0.7421, 0.0162, 0.0087], ["Si", 0.516, 0.7201, 0.9972], ["Si", 0.7257, 0.5134, 0.002], ["O", 0.9612, 0.7482, 0.9575], ["O", 0.3774, 0.8734, 0.4507], ["O", 0.1226, 0.1307, 0.9895], ["O", 0.4438, 0.7297, 0.9493], ["O", 0.3042, 0.4659, 0.8814], ["Ti", 0.1805, 0.1387, 0.7009], ["O", 0.4206, 0.6778, 0.8728], ["Ta", 0.6746, 0.3582, 0.9123], ["O", 0.5776, 0.1945, 0.5557], ["O", 0.9278, 0.3934, 0.6369], ["Ta", 0.5056, 0.3206, 0.5911], ["O", 0.0285, 0.771, 0.7988], ["O", 0.7678, 0.4452, 0.9572], ["O", 0.7911, 0.5812, 0.6117], ["Ta", 0.0699, 0.092, 0.8084], ["Ta", 0.7909, 0.9505, 0.7434], ["Ti", 0.0897, 0.3581, 0.7615], ["O", 0.9291, 0.0054, 0.7881], ["O", 0.0677, 0.0181, 0.6984], ["Ta", 0.9064, 0.8485, 0.8331], ["O", 0.003, 0.2837, 0.9429], ["O", 0.9299, 0.8321, 0.6284], ["O", 0.9907, 0.6232, 0.663], ["O", 0.8977, 0.7136, 0.8711], ["O", 0.0467, 0.5041, 0.9065], ["O", 0.3845, 0.3866, 0.4492], ["Ta", 0.4771, 0.839, 0.8928], ["O", 0.4433, 0.7017, 0.6357], ["Ta", 0.2016, 0.3444, 0.5553], ["O", 0.5549, 0.0631, 0.88], ["Ti", 0.1284, 0.6244, 0.5134], ["O", 0.3349, 0.9301, 0.8797], ["O", 0.0675, 0.7262, 0.5548], ["O", 0.7474, 0.6186, 0.702], ["Ta", 0.8274, 0.6892, 0.6535], ["O", 0.5406, 0.4481, 0.5514], ["O", 0.6005, 0.3156, 0.8577], ["O", 0.7253, 0.1925, 0.4812], ["O", 0.4666, 0.0549, 0.7916], ["O", 0.7346, 0.6988, 0.4878], ["O", 0.8153, 0.0146, 0.533], ["O", 0.548, 0.5502, 0.4736], ["O", 0.0482, 0.2686, 0.5468], ["O", 0.8727, 0.3678, 0.4522], ["O", 0.0472, 0.0159, 0.5716], ["O", 0.7758, 0.8421, 0.7927], ["O", 0.1897, 0.9628, 0.7957], ["Ti", 0.4606, 0.9628, 0.7458], ["Ta", 0.3009, 0.4085, 0.8234], ["O", 0.1585, 0.7444, 0.8975], ["O", 0.5424, 0.8266, 0.8372], ["O", 0.6063, 0.6441, 0.7801], ["Ti", 0.1777, 0.9068, 0.8976], ["O", 0.6864, 0.1585, 0.8013], ["Ta", 0.5354, 0.1698, 0.8339], ["O", 0.435, 0.5109, 0.8092], ["O", 0.8769, 0.8748, 0.4542], ["O", 0.8342, 0.231, 0.568], ["O", 0.7154, 0.3869, 0.7519], ["O", 0.0167, 0.5424, 0.4819], ["O", 0.667, 0.3586, 0.6199], ["O", 0.5469, 0.2924, 0.9508], ["Ta", 0.6423, 0.5777, 0.5233], ["Ti", 0.0554, 0.8569, 0.6826], ["O", 0.7449, 0.1926, 0.9168], ["O", 0.8793, 0.8489, 0.7068], ["Ti", 0.0544, 0.8548, 0.5912], ["O", 0.3553, 0.0563, 0.7088], ["O", 0.8439, 0.3732, 0.8755], ["O", 0.9491, 0.2519, 0.7858], ["O", 0.8127, 0.9765, 0.9636], ["Ta", 0.071, 0.4592, 0.6664], ["O", 0.573, 0.696, 0.5599], ["O", 0.2457, 0.4164, 0.764], ["O", 0.8084, 0.9643, 0.87], ["O", 0.2132, 0.947, 0.9529], ["O", 0.3317, 0.4892, 0.9659], ["O", 0.8048, 0.1194, 0.7257], ["O", 0.6878, 0.8058, 0.6389], ["O", 0.6285, 0.1023, 0.9882], ["O", 0.6217, 0.9426, 0.7286], ["O", 0.2201, 0.7149, 0.4784], ["Ta", 0.453, 0.6893, 0.8077], ["O", 0.495, 0.2003, 0.6408], ["O", 0.233, 0.1355, 0.6452], ["O", 0.5432, 0.0201, 0.4809], ["O", 0.1602, 0.8546, 0.6351], ["O", 0.1349, 0.6249, 0.9889], ["Ti", 0.7906, 0.2422, 0.7658], ["O", 0.1186, 0.2972, 0.6967], ["Ta", 0.5549, 0.8219, 0.6033], ["Ti", 0.015, 0.6654, 0.91], ["O", 0.2289, 0.2714, 0.4948], ["O", 0.6258, 0.6202, 0.989], ["O", 0.4375, 0.9374, 0.6255], ["O", 0.0467, 0.95, 0.8608], ["O", 0.2721, 0.6821, 0.8059], ["O", 0.2271, 0.5058, 0.5353], ["O", 0.6087, 0.8857, 0.9284], ["O", 0.3445, 0.2637, 0.5727], ["Ta", 0.9555, 0.1196, 0.5375], ["O", 0.113, 0.3967, 0.8296], ["O", 0.161, 0.1795, 0.7655], ["O", 0.0092, 0.0696, 0.4811], ["O", 0.3753, 0.254, 0.8293], ["O", 0.1529, 0.4063, 0.6118], ["O", 0.4177, 0.439, 0.6288], ["Ti", 0.4076, 0.5497, 0.9171], ["O", 0.78, 0.478, 0.5381], ["O", 0.1539, 0.7854, 0.7209], ["O", 0.5611, 0.4984, 0.9098], ["O", 0.2247, 0.5516, 0.6775], ["O", 0.4073, 0.811, 0.761], ["O", 0.066, 0.1849, 0.8601], ["Ta", 0.6525, 0.074, 0.5236], ["Ti", 0.1826, 0.7999, 0.7788], ["Ta", 0.718, 0.0231, 0.9146], ["O", 0.497, 0.5284, 0.7113], ["Ta", 0.3913, 0.5647, 0.6652], ["O", 0.6028, 0.9419, 0.5624], ["Ti", 0.6468, 0.537, 0.7384], ["Ta", 0.0064, 0.3462, 0.8841], ["O", 0.0112, 0.4663, 0.7282], ["Ti", 0.3897, 0.0812, 0.6487], ["Ta", 0.8103, 0.389, 0.5921]]}, "definitions": "The barrier for holes is the channel's valence edge less the insulator's, and that for electrons is the insulator's conduction edge less the channel's. By our own rule, the glass's valence edge passes over one filled level for every 20 anions, which in oxides usually puts it 0.2 to 0.7 eV under the highest, and with nitrogen can put it further. Its conduction edge passes over up to as many empty levels that are spread over fewer than ten atoms.", "run_times": ["r²SCAN and HSE06 on the channel's crystal in our DFT code (8 atoms): 26 s on 16 vCPUs (Intel Xeon).", "melt, quench and vibrations of the glass with PET-MAD, 6 runs (99 atoms): 1,526 to 2,087 s each on 4 vCPUs (AMD EPYC).", "r²SCAN relaxation of the glass in our DFT code, 6 runs (99 atoms): 142 to 1,364 s each on 16 vCPUs (AMD EPYC, Intel Xeon).", "levels of the glass in our DFT code, once with HSE06 and twice with dielectric-dependent PBE0, 6 runs (99 atoms): 264 to 452 s each on 16 vCPUs (AMD EPYC, Intel Xeon).", "melt and quench of the insulator on the channel with PET-MAD, 10 runs (213 atoms): 914 to 1,287 s each on 16 vCPUs (AMD EPYC, Intel Xeon).", "r²SCAN relaxation of the stack in our DFT code, 10 runs (213 atoms): 122 to 420 s each on 16 vCPUs (AMD EPYC, Intel Xeon)."]}